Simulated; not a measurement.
{"formula": "RhPtZnIn", "space_group": "F-43m", "property": "plasma frequency and Fermi velocity", "method": {"name": "r²SCAN", "program": "The DFT code and BoltzTraP2 26.3.1", "known_error": "In our tests on 28 metals, its plasma frequencies missed the measured ones by 13% in the median and were mostly too high, most of all in the magnets Fe and FeSn, at 1.7 and 2.6 times the measured."}, "notes": ["BoltzTraP2 interpolated the bands from 286 irreducible k-points. The sums over the Fermi surface are at 300 K, without spin–orbit coupling. The plasma frequency is Drude's, unscreened. All electrons are taken to have one mean free path λ, which isn't calculated. Correlations that make electrons heavier are left out.", "These are the figures of the magnetic order that is given, and can change much with that order."], "caution": "The crystal's structure or ground state is in some doubt; see the notes after the results.", "values": {"plasma_frequency_eV": 5.76, "rms_fermi_velocity_1e5_m_per_s": 5.82, "resistivity_times_mean_free_path_1e-16_ohm_m2": 11.2, "spin_polarisation_of_current_percent": 14}, "structure": {"cell": {"a": 6.271}, "sites": [["Rh", "4a", 0, 0, 0], ["Pt", "4b", 0.5, 0.5, 0.5], ["Zn", "4c", 0.25, 0.25, 0.25], ["In", "4d", 0.75, 0.75, 0.75]], "relaxed_in": "r²SCAN", "starting_structure": "a calculated one from the Alexandria database"}, "ground_state": {"method": "r²SCAN", "program": "dft", "energy_above_hull_meV_per_atom": 66, "magnetic_order": "ferromagnetic", "kind_of_order_is_decided_in_this_method": false}, "notes_on_the_results": {"notes": ["The mean plasma frequency is 4.35 eV for the majority spin and 3.78 eV for the minority spin, which add in squares. In these sums the two spins have 0.31 and 0.27 states per eV and atom, with root-mean-square velocities of 6.01 and 5.59 × 10⁵ m/s. With one relaxation time, the current's spin polarisation is 14%, in favour of the majority spin.", "The remaining notes are on the crystal's structure and ground state.", "The magnetic order is undecided, since the lowest states are too close to rank with confidence. DFT often gives a metal weak moments that the real one lacks, so this one's may not be real."]}, "run_times": {"this_property": ["r²SCAN single point with band energies, 3 runs (4 atoms, 15×15×15 k-mesh, spin-polarised): from 33 s (bands at 56 k-points) to 50 s (bands at 286 k-points) on 4 vCPUs (Intel Xeon), summing to 2.1 min.", "r²SCAN single point with band energies, 2 runs (4 atoms, 15×15×15 k-mesh, bands at 320 k-points, spin-polarised): 17 to 24 s each on 16 vCPUs (Intel Xeon).", "BoltzTraP2, band interpolation and Boltzmann transport, 3 runs (4 atoms, 6 bands): from 11 s (56 irreducible k-points) to 12 s (286 irreducible k-points) on 4 vCPUs (AMD EPYC), summing to 35 s.", "Together these used 22 vCPU-minutes."]}}